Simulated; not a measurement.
{"formula": "RbAgPuCl5", "space_group": "C2/c", "property": "magnetic ground state among collinear orders", "method": {"name": "r²SCAN+rVV10", "program": "dft", "known_error": "On compounds of Ce, Yb and the actinides in our tests, it told rightly whether a magnet has a net moment or is an antiferromagnet in 29 of 41, and gave moments to 30 of 43 that have no magnetic order."}, "notes": ["The moments are spins alone, and a site's is that within a sphere whose radius is about 0.4 of its atom's shortest bond.", "The values with spin–orbit coupling rest on a further run, with no atom moved and the spins started along c. All the others leave it out. A small change in an actinide's spin doesn't show that the coupling matters little.", "A partly filled 5f shell has several states in r²SCAN, and a calculation can end in one that is up to 0.1 eV per atom above the lowest, with another gap and another ranking of the magnetic orders.", "The moments on plutonium are the spins alone, without the orbital moment, which opposes the spin and is usually as large or larger. The real moments on plutonium, and their order, may be quite different, or they may vanish. With five 5f electrons plutonium's real moment is about 1 μB at most, and with six it is zero, so a larger spin here doesn't mean a larger real moment.", "r²SCAN puts the filled 5f levels of plutonium too high and the empty ones too low, so the real gap may be much wider than r²SCAN's, as it was by 1.5 to 2 eV in our tests of three dioxides.", "With spin–orbit coupling a gap in r²SCAN+rVV10 is usually too narrow, so it needn't be nearer the real one than the gap without."], "caution": "Some of these results are doubtful; see the notes after them.", "structure": {"cell": {"a": 8.584, "b": 12.226, "c": 9.902, "beta": 108.27}, "sites": [["Rb", "4e", 0, 0.3604, 0.25], ["Ag", "4e", 0, 0.6727, 0.25], ["Pu", "4a", 0, 0, 0], ["Cl", "4e", 0, 0.0949, 0.25], ["Cl", "8f", 0.1194, 0.1976, 0.6036], ["Cl", "8f", 0.1862, 0.4354, 0.9636]], "relaxed_in": "r²SCAN+rVV10", "starting_structure": "a calculated one from the Alexandria database"}, "values": {"magnetic_order": "ferromagnetic", "kind_of_order_is_decided_in_this_method": false, "net_moment_μB_per_formula_unit": 5.0, "magnetisation_T": 0.24, "site_moments_μB": {"Pu": 4.7}, "with_spin_orbit": {"sizes_of_spin_moments_μB": {"Pu": 4.55}, "net_spin_moment_μB_per_formula_unit": 4.86}, "without_it_on_the_same_k_points": {"sizes_of_spin_moments_μB": {"Pu": 4.7}, "net_spin_moment_μB_per_formula_unit": 5.0}, "list_of_orders": [{"order": "spins opposed in none of the Pu–Pu pairs at 4.95 Å and all at 7.47 Å", "energy_meV_per_magnetic_atom": 0.0}, {"order": "parallel spins", "energy_meV_per_magnetic_atom": 0}, {"order": "spins opposed in none of the Pu–Pu pairs at 4.95 Å and half at 7.47 Å", "energy_meV_per_magnetic_atom": 0.1}, {"order": "spins opposed in half of the Pu–Pu pairs at 4.95 Å and all at 7.47 Å", "energy_meV_per_magnetic_atom": 2.1}, {"order": "spins opposed in all of the Pu–Pu pairs at 4.95 Å and all at 7.47 Å", "energy_meV_per_magnetic_atom": 3.9}]}, "ground_state": {"method": "r²SCAN+rVV10", "program": "dft", "energy_above_hull_meV_per_atom": 76}, "notes_on_the_results": {"notes": ["By their coarse meshes of k-points, the list's energies can be several meV off.", "The magnetic order is undecided, since the lowest states are too close to rank with confidence. One of them has opposed spins and no net moment, and the values are for another.", "This is the lowest state found from 11 collinear starts. The list's distances and energies, per Pu, are from rougher runs with fewer k-points, on the structure relaxed from parallel spins. With the full k-points, and relaxed only where that promised a gain, the best other state lies 0.2 meV per Pu higher. The list leaves out further states, from +2.3 up."]}}